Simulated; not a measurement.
{"formula": "Ge", "space_group": "Fd-3m", "property": "quasiparticle band gap", "method": {"name": "G₀W₀ from r²SCAN, without phonons or spin–orbit coupling, but for the values that name the coupling", "program": "dft", "known_error": "In our tests on 44 semiconductors without heavy atoms, none an oxide, G₀W₀ from r²SCAN missed the measured band gap by 0.15 eV on average, and was more often too wide."}, "notes": ["For the gap with spin–orbit coupling, each band edge is moved as the coupling moves it in r²SCAN.", "The DFT code gives the quasiparticle levels, and our own scripts extrapolate them in plane waves and k-points and interpolate them onto a denser mesh of k-points."], "caution": "Some of these results are doubtful; see the notes after them.", "values": {"band_gap_eV": 0.77, "gap_type": "direct, or nearly so", "valence_top_at": "Γ", "conduction_bottom_at": "Γ", "least_direct_gap_eV": 0.77, "numerical_error_eV": 0.06, "quasiparticle_weight_at_valence_top": 0.76, "quasiparticle_weight_at_conduction_bottom": 0.76, "gap_between_the_same_states_in_r²SCAN_eV": 0.37, "gap_between_the_same_states_with_bare_exchange_eV": 4.9, "band_gap_with_spin_orbit_eV": 0.68, "least_direct_gap_with_spin_orbit_eV": 0.68}, "structure": {"origin_choice": 2, "cell": {"a": 5.673}, "sites": [["Ge", "8a", 0.125, 0.125, 0.125]], "relaxed_in": "r²SCAN", "starting_structure": "a measured one from the Crystallography Open Database"}, "ground_state": {"method": "r²SCAN", "program": "dft", "energy_above_hull_meV_per_atom": 0, "band_gap_eV": 0.37, "magnetic_order": "none"}, "notes_on_the_results": {"notes": ["Other k-points, in another valley or along a flat band, lie so near an edge in energy that whether the gap is direct is too close to tell.", "On 512 k-points, with the screening and the empty bands cut off at 100 eV, G₀W₀'s gap is an unconverged 0.92 eV. Extrapolating the mesh, from 128 and 512 points, changes that by +0.02 eV. Extrapolating the basis, by runs with harder PAW files and cutoffs of up to 600 eV on a coarser mesh, changes it by −0.18 eV. The numerical error is about ±0.06 eV, mostly from the basis."]}, "run_times": {"this_property": ["G₀W₀@r²SCAN quasiparticle energies with their ground state, 6 runs (2 atoms): from 4 s (2×2×2 k-mesh, 118 bands, 100 eV screening cutoff) to 4.6 min (2×2×2 k-mesh, 1,537 bands, 600 eV screening cutoff) on 4 vCPUs (Intel Xeon), summing to 8.7 min.", "r²SCAN single point with band energies (2 atoms, 8×8×8 k-mesh, bands at 25 k-points): 1 s on 4 vCPUs (Intel Xeon).", "r²SCAN+SOC single point with band energies (2 atoms, 7×7×7 k-mesh, with a search for the band edges): 6 s on 4 vCPUs (Intel Xeon).", "Together these used 35 vCPU-minutes."]}}